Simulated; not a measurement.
{"formula": "La5Ni6", "space_group": "Cmmm", "property": "optical response and colour of a metal", "method": {"name": "r²SCAN", "program": "dft", "known_error": "In our tests on 21 metals, its reflectance near 633 nm missed the measured one by 4 percentage points in the median, but by 19 to 28 in copper, TiN and AuAl₂, and in an earlier test by 38 in VN."}, "notes": ["The spectrum is that of independent particles, without local fields or spin–orbit coupling. The free electrons' damping isn't calculated, but taken as 0.1 eV. The transitions between bands are smeared by 0.1 eV, and their lifetimes, which would smooth peaks and dips, are left out.", "A reflectance is a flat surface's at normal incidence, and the colour is that of its mirror reflection in daylight. They and ε are means over polarisations. The film is free-standing and has that mean ε, and the sunlight is AM1.5G. The sphere is far smaller than the wavelength, and a value for a range is a mean over photon energy.", "r²SCAN misplaces the f levels of La, so the transitions from or to them are unreliable.", "The lowest plasmon is taken as the first energy at which ε₁ rises through zero with an ε₂ under 2, or under 5 if that zero is sharp. The strongest peak of energy loss can lie far higher. Over 8 eV ε₁ often grazes zero, so the plasmon can be many eV wide, and another zero could have counted. Its energy hasn't been tested against measurement."], "structure": {"cell": {"a": 4.201, "b": 28.977, "c": 3.935}, "sites": [["La", "2a", 0, 0, 0], ["La", "4i", 0, 0.3894, 0], ["La", "4j", 0, 0.199, 0.5], ["Ni", "4i", 0, 0.277, 0], ["Ni", "4j", 0, 0.0856, 0.5], ["Ni", "4j", 0, 0.4594, 0.5]], "relaxed_in": "r²SCAN", "starting_structure": "a calculated one from the Alexandria database"}, "values": {"unscreened_plasma_energy_of_free_electrons_eV": 3.25, "least_unscreened_plasma_energy_over_polarisations_eV": 2.17, "polarisation_of_plasmon_and_onset": "along a", "lowest_plasmon_eV": 10.56, "interband_onset_eV": null, "reflectance_percent": {"450 nm": 56, "550 nm": 59, "633 nm": 61, "650 nm": 60}, "permittivity_at_633_nm": {"ε1": -3.6, "ε2": 26}, "interband_ε2": {"0.5 eV": 62, "0.75 eV": 38, "1 eV": 33, "1.25 eV": 29, "1.5 eV": 29, "2 eV": 25, "3 eV": 14, "5 eV": 5.6}, "plasmonic_quality_−ε1/ε2_at_633_nm": 0.14, "colour_CIELAB": {"L*": 81, "a*": 0, "b*": 4, "C*": 4}, "sunlight_absorbed_by_an_opaque_piece_percent": 39, "daylight_through_a_10_nm_film_percent": 21, "width_of_hyperbolic_range_eV": 0.0, "absorption_of_a_small_sphere_in_water_um2_per_um3": {"400 to 700 nm": 15, "700 to 1350 nm": 4.7}, "mean_interband_ε2_from_800_to_2500_nm": 35}, "ground_state": {"method": "r²SCAN", "program": "dft", "energy_above_hull_meV_per_atom": 9, "magnetic_order": "none"}, "notes_on_the_results": {"notes": ["The free electrons' plasma energy is 3.25 eV (3.8 along a, 2.2 along b and 3.6 along c). The plasmon is given for light polarised along a, where the crystal conducts best. With the transitions between bands, the lowest plasmon lies at 10.56 eV, where that polarisation's ε₁ rises through zero and ε₂, with the free electrons' part, is 1.2.", "For light polarised along a, the ε₂ of the transitions between bands is already over 1 at 0.3 eV, the lowest energy that is looked at, so no onset is given. A clear window, in which it stays under 1 just above the plasmon, is looked for only where the plasmon lies under 5 eV.", "At 633 nm, depending on the polarisation, it reflects 63% along a, 59% along b and 59% along c, a contrast of 4 points.", "The absorption of a small sphere of it in water has no strong, clear peak between 0.5 and 5 eV, but rises to 99 μm² per μm³ by 5 eV. The sphere's plasmon needs ε₁ near −3.5 and a small ε₂.", "From 0.88 eV to 1.95 eV, ε₁ is negative for one polarisation and positive for another. But to count as hyperbolic it has to be larger in size than ε₂ in both, and no such range is 0.05 eV wide. Within that stretch it comes nearest at 1.33 eV, where ε is −4.9 + 28i along a, 3.6 + 29i along b and 5.2 + 30i along c."]}, "run_times": {"this_property": ["r²SCAN single point with independent-particle optics (11 atoms, 240 k-points, 243 bands, k·p interpolation between the k-points): 5.3 min on 4 vCPUs (AMD EPYC)."]}}